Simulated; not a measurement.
{"formula": "InAs", "space_group": "F-43m", "property": "sound speeds, the Debye temperature, and rough estimates of the thermal conductivity", "method": {"name": "Christoffel's equation for sound, starting from the crystal as relaxed in r²SCAN+rVV10", "program": "dft", "run_in": "r²SCAN+rVV10", "by_quantity": ["Debye temperature, longitudinal speed of sound, transverse speed of sound: r²SCAN+rVV10, from the elastic constants"], "in_general": "The elastic constants, from strained cells in the ground state's own method, give the speeds and the Debye temperature. Cahill's model gives the conductivity of a glass, and Slack's formula a rough one for the crystal, with no scattering calculated and the anharmonicity guessed from Poisson's ratio. In our test on 51 measured crystals, with r²SCAN's elastic constants, Slack's was typically off by a factor of 2.6, either way. The ground state's own program gives the stresses. Our own scripts fit the elastic constants to them, and apply the published formulas."}, "structure": {"cell": {"a": 6.083}, "sites": [["In", "4a", 0, 0, 0], ["As", "4c", 0.25, 0.25, 0.25]], "relaxed_in": "r²SCAN+rVV10", "starting_structure": "a measured one from the Crystallography Open Database"}, "values": {"longitudinal_sound_speed_of_a_polycrystal_in_km/s": 4.19, "shear_sound_speed_of_a_polycrystal_in_km/s": 2.26, "Debye_mean_of_the_sound_speeds_in_km/s": 2.5, "highest_sound_speed_in_any_direction_in_km/s": 4.46, "lowest_sound_speed_in_any_direction_in_km/s": 1.81, "acoustic_impedance_of_a_polycrystal_in_MRayl": 23.4, "Debye_temperature_from_the_elastic_constants_in_K": 244, "least_lattice_thermal_conductivity_at_300_K_by_Cahill's_model_in_W/(m_K)": 0.5, "lattice_thermal_conductivity_at_300_K_by_Slack's_formula_in_W/(m_K)": 9.1}, "notes_on_the_results": {"notes": ["Sound, from the elastic constants by the DFT code's r²SCAN+rVV10: in a polycrystal 4.19 km/s lengthwise and 2.26 in shear, from a bulk modulus of 60.0 GPa, a shear modulus of 28.6 GPa and a density of 5.60 g/cm³. Its acoustic impedance is 23.4 MRayl.", "The three waves' speeds in km/s are 3.88, 2.62 and 2.62 along a. Over all directions they range from 1.81 to 4.46.", "Debye temperature: 244 K, from a mean speed of 2.50 km/s, which is over the single crystal's directions and weights the slowest waves most.", "Cahill's model gives 0.50 W/(m K) at 300 K for the conductivity that its lattice would have as a glass, which is roughly the least that it could have.", "Slack's formula gives 9.1 W/(m K) at 300 K, for 2 atoms in the primitive cell and a Grüneisen parameter of 1.74, which is only guessed from Poisson's ratio, 0.29. No scattering of phonons was calculated."]}, "run_times": {"this_calculation": ["r²SCAN+rVV10 relaxation in a fixed cell for the elastic constants, 2 runs (2 atoms, 19×19×19 k-mesh, 3 steps): 33 to 40 s each on 16 vCPUs (Intel Xeon)."]}}